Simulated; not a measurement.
{"series": "Splitting the dimer of GaFZ2, in the gas", "what_changes": "the ligand Z", "about": "These values are gathered from the members' own records, and the series may have further members that aren't given here. A pair of members is compared in the methods that have both. The methods disagree on it if two put it in opposite orders, each by more than any stated margin, and it's otherwise too close to tell if one is within that margin. Signs are counted likewise. A percentage is null where the mean size is within the margin. Agreement between methods doesn't show that they're right.", "quantities": [{"quantity": "the reaction's enthalpy at 298 K, in kJ/mol", "methods_and_checks": ["Single points, in Gaussian bases, on PBE0-D3(BJ) structures, with shared vibrational and spin–orbit terms. CCSD(T) is in a triple-zeta basis, with MP2's correction to quadruple zeta. A member may never have been made. The check that follows covers only the members that are marked as within it. On 20 measured enthalpies of splitting dimers (halides of Li, Na, K, Al, Ga, In, Sn and Fe, and Al2Me6), ωB97M-V is off by a mean of 5 kJ/mol (3.1%), and passes the marks that were set beforehand."], "members": [{"member": "GaH2F (Z = H)", "note": "The dimer is bridged by 2 F.", "ωB97M-V": 161.4, "PBE0-D3(BJ)": 154.4, "r²SCAN-D4": 167.9, "ωB97M(2)": 161.2, "CCSD(T)": 164.4}, {"member": "GaMe2F (Z = Me)", "note": "It's within the check. The dimer is bridged by 2 F.", "ωB97M-V": 161.0, "PBE0-D3(BJ)": 152.1, "r²SCAN-D4": 164.3, "ωB97M(2)": 159.9, "CCSD(T)": 163.9}, {"member": "GaFCl2 (Z = Cl)", "note": "It's within the check. The dimer is bridged by 2 F.", "ωB97M-V": 159.3, "PBE0-D3(BJ)": 150.0, "r²SCAN-D4": 161.8, "ωB97M(2)": 158.6, "CCSD(T)": 162.3}], "agreement": {"margin": 4.0, "all methods": {"on_each_member's_sign": {"agree": 3, "disagree": 0}, "on_each_pair's_order": {"agree": 0, "disagree": 0, "too_close_to_tell": 3}}, "PBE0-D3(BJ) against ωB97M-V": {"on_each_member's_sign": {"agree": 3, "disagree": 0}, "on_each_pair's_order": {"agree": 0, "disagree": 0, "too_close_to_tell": 3}, "mean_difference": -8.4, "mean_absolute_difference_as_percent_of_the_mean_size": 5.2, "mean_absolute_difference_in_changes_between_members_as_percent_of_their_mean_size": null}, "r²SCAN-D4 against ωB97M-V": {"on_each_member's_sign": {"agree": 3, "disagree": 0}, "on_each_pair's_order": {"agree": 0, "disagree": 0, "too_close_to_tell": 3}, "mean_difference": 4.1, "mean_absolute_difference_as_percent_of_the_mean_size": 2.6, "mean_absolute_difference_in_changes_between_members_as_percent_of_their_mean_size": null}, "ωB97M(2) against ωB97M-V": {"on_each_member's_sign": {"agree": 3, "disagree": 0}, "on_each_pair's_order": {"agree": 0, "disagree": 0, "too_close_to_tell": 3}, "mean_difference": -0.667, "mean_absolute_difference_as_percent_of_the_mean_size": 0.4, "mean_absolute_difference_in_changes_between_members_as_percent_of_their_mean_size": null}, "CCSD(T) against ωB97M-V": {"on_each_member's_sign": {"agree": 3, "disagree": 0}, "on_each_pair's_order": {"agree": 0, "disagree": 0, "too_close_to_tell": 3}, "mean_difference": 2.97, "mean_absolute_difference_as_percent_of_the_mean_size": 1.8, "mean_absolute_difference_in_changes_between_members_as_percent_of_their_mean_size": null}}}]}